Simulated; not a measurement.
{"formula": "Hf2Ti2Nb3", "space_group": "R-3m", "property": "plasma frequency and Fermi velocity", "method": {"name": "r²SCAN", "program": "The DFT code and BoltzTraP2 26.3.1", "known_error": "In our tests on 28 metals, its plasma frequencies missed the measured ones by 13% in the median and were mostly too high, most of all in the magnets Fe and FeSn, at 1.7 and 2.6 times the measured."}, "notes": ["BoltzTraP2 interpolated the bands from 1909 irreducible k-points. The sums over the Fermi surface are at 300 K, without spin–orbit coupling. The plasma frequency is Drude's, unscreened. All electrons are taken to have one mean free path λ, which isn't calculated. Correlations that make electrons heavier are left out.", "These are the figures of the magnetic order that is given, and can change much with that order.", "The remaining notes are on the crystal's structure and ground state.", "r²SCAN can give a metal moments that are too large, or that the real one lacks, and can choose the wrong order."], "values": {"plasma_frequency_eV": 2.77, "rms_fermi_velocity_1e5_m_per_s": 2.1, "resistivity_times_mean_free_path_1e-16_ohm_m2": 15.1, "lowest_plasma_frequency_eV": 2.62, "highest_plasma_frequency_eV": 3.05, "resistivity_times_mean_free_path_along_best_axis_1e-16_ohm_m2": 13.0, "resistivity_times_mean_free_path_along_worst_axis_1e-16_ohm_m2": 16.4}, "structure": {"cell": {"a": 4.704, "c": 20.927}, "sites": [["Hf", "6c", 0, 0, 0.428], ["Ti", "6c", 0, 0, 0.2901], ["Nb", "3a", 0, 0, 0], ["Nb", "6c", 0, 0, 0.1486]], "relaxed_in": "r²SCAN", "starting_structure": "a calculated one from the Alexandria database"}, "ground_state": {"method": "r²SCAN", "program": "dft", "energy_above_hull_meV_per_atom": 83, "magnetic_order": "antiferromagnetic"}, "notes_on_the_results": {"notes": ["The plasma frequency is 2.62 eV in the ab plane and 3.05 along c, with a root mean square of 2.77. On their own k-mesh, these sums have 1.27 states per eV and atom at the Fermi level.", "The resistivity times λ is 16.4 × 10⁻¹⁶ Ω m² in the ab plane and 13.0 along c, with a harmonic mean of 15.1."]}, "run_times": {"this_property": ["r²SCAN single point with band energies, 13 runs (14 atoms, 432 k-points, spin-polarised): from 51 s (bands at 477 k-points) to 5.1 min (bands at 320 k-points) on 16 vCPUs, summing to 22 min.", "BoltzTraP2, band interpolation and Boltzmann transport, 5 runs (14 atoms, 28 bands): from 9 s (42 irreducible k-points) to 49 s (1,909 irreducible k-points) on 4 vCPUs (AMD EPYC), summing to 91 s.", "Together these used 6.1 vCPU-hours."]}}